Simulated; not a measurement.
{"formula": "CaHgCdF6", "space_group": "P4_2nm", "property": "refractive index and optical absorption", "method": {"name": "r²SCAN by independent particles, moved to HSE06's gap, without excitons, local fields, phonons or spin–orbit coupling", "program": "dft", "known_error": "In our tests on 54 crystals with direct gaps over 1.2 eV, it missed the refractive index measured below the gap by 3% on average, while Abbe numbers were about a quarter too high, and absorption near the edge was often only half the measured."}, "notes": ["If p, d or f levels of Hg form a band edge, spin–orbit coupling mixes them, which can brighten a weak or forbidden transition, though not one that parity forbids, and can shrink the spread between polarisations.", "The onsets rest on HSE06's gap, which is too narrow in such halides, and leave out excitons, which lower a real edge and so take back part of that error. In our tests on five, that gap lay from 1.5 eV under the measured edge of absorption to 0.3 above it.", "The remaining notes are on the crystal's structure and ground state.", "The gap of a halide in r²SCAN is typically 25 to 35% too narrow, by our tests.", "With spin–orbit coupling a gap in r²SCAN is usually too narrow, so it needn't be nearer the real one than the gap without."], "caution": "Some of these results are doubtful; see the notes after them.", "values": {"refractive_index_at_long_wavelengths": 1.54, "electronic_permittivity": 2.36, "refractive_index_at_589_nm": 1.55, "refractive_index_at_589_nm_by_polarisation": {"across c": 1.54, "along c": 1.57}, "birefringence_at_long_wavelengths": 0.029, "birefringence_at_589_nm": 0.03, "abbe_number": 52, "onset_of_direct_absorption_at_1_per_μm_eV": 5.22, "onset_above_band_gap_eV": 0.75, "onset_of_direct_absorption_at_10_per_μm_eV": 6.06, "direct_absorption_at_589_nm_per_μm": 0, "efficiency_of_an_ideal_solar_cell_0.5_μm_thick_by_direct_absorption_percent": 0.0}, "structure": {"cell": {"a": 5.158, "c": 10.782}, "sites": [["Ca", "2a", 0, 0, 0], ["Hg", "2a", 0, 0, 0.3329], ["Cd", "2a", 0, 0, 0.6664], ["F", "4c", 0.1888, 0.1888, 0.832], ["F", "4c", 0.1933, 0.1933, 0.505], ["F", "4c", 0.1966, 0.1966, 0.1622]], "relaxed_in": "r²SCAN", "starting_structure": "a calculated one from the Alexandria database"}, "ground_state": {"method": "r²SCAN", "program": "dft", "energy_above_hull_meV_per_atom": 64, "magnetic_order": "none"}, "notes_on_the_results": {"notes": ["Every transition is moved up by 1.38 eV, which makes the least direct gap 4.79 eV, as in HSE06. The band gap in HSE06 is 4.47 eV, and without phonons nothing is absorbed between the two.", "The transition across r²SCAN's least direct gap, at Γ, is forbidden or nearly so: its Kane energy 2|p|²/m is under 0.01 eV. The first transition at that point whose mean Kane energy is 1 eV or more lies 1.22 eV higher.", "Direct absorption that is under 1 per μm, but can still matter in a thick piece, begins at the least direct gap of 4.79 eV.", "Some polarisation reaches 1 per μm at 5.17 eV, and at 5.29 eV all of them do, a spread of 0.12 eV. By axis, it is first reached at 5.17 eV across c and 5.29 eV along c.", "Up to 12 eV, the mean ε₂, smoothed by 0.1 eV, has peaks of 1.2 at 7.0 eV, 1.8 at 8.1 eV and 1.4 at 10.8 eV.", "Spin–orbit coupling, which is left out, narrows the least direct gap by 0.12 eV, and may move the onsets by as much."]}, "run_times": {"this_property": ["HSE06 single point with band energies (18 atoms, 16 k-points, bands at 4 k-points): 64 s on 16 vCPUs (Intel Xeon).", "r²SCAN single point with independent-particle optics (18 atoms, 64 k-points, 162 bands, k·p interpolation between the k-points): 71 s on 4 vCPUs (Intel Xeon).", "r²SCAN single point with independent-particle optics (18 atoms, 64 k-points, 1 k-point for the optics, 40 empty bands): 33 s on 4 vCPUs (Intel Xeon).", "Together these used 24 vCPU-minutes."]}}